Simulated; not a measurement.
{"formula": "MgAl2O4", "space_group": "Fd-3m", "property": "the elastic constants, and the bulk, shear and Young's moduli", "method": {"name": "small strains, starting from the crystal as relaxed in BLYP", "program": "our DFT code", "run_in": "BLYP", "as_run": ["Our DFT code strained the relaxed crystal, in BLYP."], "in_general": "The cell is strained slightly along each independent direction, its atoms are relaxed, and the elastic constants are read from the stresses, in the ground state's own method and magnetic order. The moduli are Hill's means for a dense polycrystal at 0 K. They say how a perfect crystal gives at first, and nothing of when it yields or breaks. Our DFT code, VASP or ABINIT gives the forces and stresses, and our own scripts fit the constants to them. Outside our DFT code they also relax the atoms, and they correct VASP's stress for its cutoff."}, "notes": ["Our DFT code strained the relaxed crystal, in BLYP."], "values": {"bulk_modulus_in_GPa": 175, "shear_modulus_in_GPa": 100, "Young's_modulus_in_GPa": 251}, "structure": {"origin_choice": 2, "cell": {"a": 8.209}, "sites": [["Mg", "8a", 0.125, 0.125, 0.125], ["Al", "16d", 0.5, 0.5, 0.5], ["O", "32e", 0.2636, 0.2636, 0.2636]], "relaxed_in": "BLYP", "starting_structure": "a measured one from the Crystallography Open Database"}, "notes_on_the_results": {"notes": ["Elastic constants in GPa (atoms relaxed under strains of about 1%): C₁₁ = 253, C₁₂ = 137, C₄₄ = 143.", "A polycrystal, by Hill's mean: bulk modulus 175 GPa, shear modulus 99.7 GPa, Young's modulus 251 GPa, Poisson's ratio 0.26."]}, "run_times": {"this_calculation": ["Our DFT code, BLYP relaxation in a fixed cell for the elastic constants, 2 runs (14 atoms, 5×5×5 k-mesh, 4 steps): 10 to 11 s each on 4 vCPUs (Intel Xeon)."]}}